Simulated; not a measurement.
{"formula": "K2LiCrH6", "space_group": "P-3m1", "property": "altermagnetism and spin splitting", "method": {"name": "r²SCAN", "program": "dft", "known_error": "Its classing of a given order agreed with a second analysis for all 137 antiferromagnets in our tests, so it is as sure as the calculated order and structure."}, "notes": ["These values belong to the calculated collinear order, which may well not be the real one, and another order would have others.", "The remaining notes are on the crystal's structure and ground state.", "r²SCAN can choose the wrong magnetic order, or give one to a crystal that really has none."], "caution": "The crystal's structure or ground state is in some doubt; see the notes after the results.", "structure": {"cell": {"a": 5.71, "c": 4.943}, "sites": [["K", "2d", "1/3", "2/3", 0.2673], ["Li", "1a", 0, 0, 0], ["Cr", "1b", 0, 0, 0.5], ["H", "6i", 0.1392, 0.8608, 0.7153]], "relaxed_in": "r²SCAN", "starting_structure": "a calculated one, made by putting other elements into a structure from the Materials Project or the Crystallography Open Database and relaxing it with the learned potential PET-OMat"}, "values": {"is_altermagnet": false, "largest_spin_moment_within_a_sphere_μB": 2.13}, "ground_state": {"method": "r²SCAN", "program": "dft", "energy_above_hull_meV_per_atom": 0, "magnetic_order": "antiferromagnetic"}, "notes_on_the_results": {"notes": ["In the calculated order, spins are opposed in all of the Cr–Cr pairs at 4.94 Å and in 2/3 at 5.71 Å. The real crystal's pattern can be another.", "It isn't an altermagnet, since a translation takes one spin's atoms to the other's, which makes the two spins' bands the same at every k-point. None of the orders that were searched is one.", "The remaining notes are on the crystal's structure and ground state.", "Without a U, the gap in r²SCAN of a compound with moments on an open d shell can be several times too narrow."]}}